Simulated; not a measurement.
{"formula": "NiTiVS4", "space_group": "Cm", "property": "magnetic ground state among collinear orders", "method": {"name": "r²SCAN", "program": "dft", "known_error": "On insulators without a U in our tests, it told rightly whether a magnet has a net moment or is an antiferromagnet in 124 of 135, missed measured ordered moments by 0.4 μB on average, and gave an order to 9 of 22 that really have none. Its competing phases and elements may have used any of our builds. Put on one zero, their energies agreed within 0.13 meV per atom in nine of ten, but about one magnetic run in fifty ended in another state."}, "notes": ["The moments are spins alone, and a site's is that within a sphere whose radius is about 0.4 of its atom's shortest bond.", "A label such as S1 counts that element's sites, in the structure's order.", "r²SCAN's large moments can open a gap in a chalcogenide or pnictide of Fe, Co or Ni that is really a metal, as FeSe is, though a real gap may also be over twice as wide."], "caution": "Some of these results are doubtful; see the notes after them.", "values": {"magnetic_order": "antiferromagnetic", "kind_of_order_is_decided_in_this_method": true, "net_moment_μB_per_formula_unit": 0.0, "site_moments_μB": {"Ni": [1.22, -1.22], "V": [1.78, -1.78], "S1": [0.04, -0.04]}, "list_of_orders": [{"order": "the ground state's order (spins opposed in all of the Ni–V pairs at 2.92 Å, all of the Ni–Ni pairs at 3.39 Å, half of the Ni–V pairs at 4.35 Å, half at 4.43 Å, none at 4.47 Å and none of the Ni–Ni pairs at 6.02 Å)", "energy_meV_per_magnetic_atom": -94}, {"order": "spins opposed in none of the Ni–V pairs at 2.92 Å, all of the Ni–Ni pairs at 3.39 Å, half of the Ni–V pairs at 4.35 Å, half at 4.43 Å, all at 4.47 Å and none of the Ni–Ni pairs at 6.02 Å", "energy_meV_per_magnetic_atom": -94}, {"order": "spins opposed in none of the Ni–V pairs at 2.92 Å, all of the Ni–Ni pairs at 3.39 Å, half of the Ni–V pairs at 4.35 Å, half at 4.43 Å, all at 4.47 Å and all of the Ni–Ni pairs at 6.02 Å", "energy_meV_per_magnetic_atom": -91}, {"order": "Ni opposed to V (spins opposed in all of the Ni–V pairs at 2.92 Å, none of the Ni–Ni pairs at 3.39 Å, all of the Ni–V pairs at 4.35 Å, all at 4.43 Å, all at 4.47 Å and none of the Ni–Ni pairs at 6.02 Å)", "energy_meV_per_magnetic_atom": -76}, {"order": "parallel spins", "energy_meV_per_magnetic_atom": 0}]}, "structure": {"cell": {"a": 12.567, "b": 3.399, "c": 5.973, "beta": 116.31}, "sites": [["Ni", "2a", 0, 0, 0], ["Ti", "2a", 0.257, 0, 0.286], ["V", "2a", 0.7379, 0, 0.7022], ["S", "2a", 0.1128, 0, 0.4362], ["S", "2a", 0.3665, 0, 0.0151], ["S", "2a", 0.6313, 0, 0.9679], ["S", "2a", 0.884, 0, 0.5468]], "relaxed_in": "r²SCAN", "starting_structure": "a calculated one from the Open Quantum Materials Database"}, "ground_state": {"method": "r²SCAN", "program": "dft", "energy_above_hull_meV_per_atom": 5}, "notes_on_the_results": {"notes": ["By their coarse meshes of k-points, the list's energies can be several meV off.", "Spins are opposed in all of the Ni–V pairs at 2.97 Å and in all of the Ni–Ni pairs at 3.40 Å.", "This is the lowest state found from 14 collinear starts. The list's distances and energies, per Ni or V atom, are from rougher runs with fewer k-points, on the structure relaxed from parallel spins. With the two compared states relaxed and with the full k-points, this state lies 106 meV per Ni or V atom below parallel spins. The list leaves out further states, from −86 up.", "In its magnetic order, a distortion shifts atoms by up to 0.01 Å, which is averaged out in the structure that is given."]}}